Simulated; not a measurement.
{"formula": "Ti2Nb3Zn2", "space_group": "C2/m", "property": "orbital make-up of the electronic states", "method": {"name": "r²SCAN, with Löwdin's projections of the states", "program": "our DFT code", "known_error": "In our tests on 61 crystals, our DFT code and VASP agreed within 0.05 eV on a centre and 1 point on a share nine times in ten, but another choice of orbitals often changes a share by 10 to 60% of itself, and typically moves a centre by 0.1 eV, or by 0.3 for an early metal's d and 0.7 for a metal's p."}, "notes": ["Our DFT code projects the states on free atoms' orbitals, made orthogonal by Löwdin's method, and our own script averages over energy, so counts and shares are approximate.", "A shell's centre is the mean energy of the middle 80% of its filled states, over all its element's atoms, and its marks are the means around their 10% and 90% points. Its count includes its share of the bonds, so a formally empty shell has one too.", "In our tests against measurement (in arXiv:1505.05245 and arXiv:2007.11150), r²SCAN put the d states of Zn and Cd 1.6 to 3.2 eV too high.", "Energies are from the Fermi level, and states are counted down to −17 eV. A shell may have gaps between its marks, so its centre is a mean and needn't be a level. Weight in a distant band can pull a mark far out, and the centre too.", "Densities of states are of both spins, and are converged to about 5%, except beside narrow peaks and in dips. Those at the Fermi level are averaged over about 0.1 eV, so beside a steep edge they take in its tail.", "The rest of the states lies in shells that aren't named, such as most elements' outer s, or in no orbital, as between the atoms. Most metals' empty p shells aren't projected on, so their neighbours' counts and shares take in part of that weight.", "The remaining notes are on the crystal's structure and ground state.", "r²SCAN can give a metal moments that are too large, or that the real one lacks, and can choose the wrong order."], "caution": "The crystal's structure or ground state is in some doubt; see the notes after the results.", "values": {"filled_shells": {"Ti 3d": {"electrons_per_atom": 3.0, "centre_eV": -1.34, "lower_mark_eV": -3.6, "upper_mark_eV": -0.3}, "Nb 4d": {"electrons_per_atom": 4.4, "centre_eV": -1.72, "lower_mark_eV": -3.2, "upper_mark_eV": -0.4}, "Zn 3d": {"electrons_per_atom": 9.9, "centre_eV": -7.34, "lower_mark_eV": -7.7, "upper_mark_eV": -7.0}}, "states_at_the_fermi_level_per_eV_per_atom": 0.9, "mean_states_per_eV_per_atom_in_ranges_from_the_fermi_level": {"−1.5 to 0 eV": 1.12, "−0.3 to 0 eV": 0.98, "0 to 0.3 eV": 0.89, "0 to 1.5 eV": 0.72}, "shares_at_the_fermi_level_percent": {"Nb 4d": 43, "Ti 3d": 38, "Zn 3d": 1, "the rest": 19}, "states_at_the_fermi_level_per_eV_per_atom_of_its_element": {"Ti 3d": 1.19, "Nb 4d": 0.89, "Zn 3d": 0.018}}, "structure": {"cell": {"a": 18.488, "b": 4.462, "c": 2.828, "beta": 89.37}, "sites": [["Ti", "4i", 0.1539, 0, 0.5559], ["Nb", "2a", 0, 0, 0], ["Nb", "4i", 0.4257, 0, 0.7], ["Zn", "4i", 0.2871, 0, 0.0259]], "relaxed_in": "r²SCAN", "starting_structure": "a calculated one from the Alexandria database"}, "ground_state": {"method": "r²SCAN", "program": "our DFT code", "energy_above_hull_meV_per_atom": 70, "magnetic_order": "ferromagnetic", "kind_of_order_is_decided_in_this_method": false}, "notes_on_the_results": {"notes": ["Within 1.5 eV of the Fermi level the density of states, per eV and atom and averaged over about 0.1 eV, is highest (1.25) at −0.70 eV. Within 1.5 eV of the Fermi level it is lowest (0.54) at +1.20 eV.", "The remaining notes are on the crystal's structure and ground state.", "The magnetic order is undecided, since the lowest states are too close to rank with confidence."]}, "run_times": {"this_property": ["Our DFT code, r²SCAN single point with density of states (7 atoms, 832 k-points, 5,175-point k-mesh for the density of states, spin-polarised): 2.0 min on 16 vCPUs (AMD EPYC)."]}}